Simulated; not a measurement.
{"formula": "Rb3KMg2Sn2", "space_group": "Pm", "property": "Mössbauer parameters", "of": {"nucleus": "119Sn"}, "method": {"name": "r²SCAN", "program": "dft", "known_error": "In our tests its isomer shifts missed 27 measured ones by 0.12 mm/s on average, and its splittings were typically a quarter off, and too large for tin(II)."}, "notes": ["The parameters are for atoms at rest. Velocities are for the γ ray of 23.87 keV. The splitting has the sign of eQVzz, for the excited level's tabulated quadrupole moment Q of −132 mb (Stone, IAEA, INDC(NDS)-0833, 2021). A site's number counts its element's sites in the structure's order.", "The isomer shift is against CaSnO₃ or SnO₂, from the density at the nucleus by a straight line that is fitted to the measured shifts of 27 sites. How well it ranks similar crystals hasn't been tested.", "Spin–orbit coupling is left out, which can move the gradients at and beside Sn. In our tests it moved some heavy elements' by next to nothing, and Bi's in Bi₂Se₃ by over half.", "Where the asymmetry is near 1, the signs and Vzz's axis say little."], "caution": "The crystal's structure or ground state is in some doubt; see the notes after the results.", "structure": {"cell": {"a": 7.193, "b": 6.641, "c": 7.303, "beta": 103.91}, "sites": [["Rb", "1a", 0, 0, 0], ["Rb", "1a", 0.3428, 0, 0.6649], ["Rb", "1b", 0.0747, 0.5, 0.3894], ["K", "1b", 0.7307, 0.5, 0.724], ["Mg", "2c", 0.5388, 0.2499, 0.1974], ["Sn", "1a", 0.7861, 0, 0.4504], ["Sn", "1b", 0.2947, 0.5, 0.9413]], "relaxed_in": "r²SCAN", "starting_structure": "a calculated one from the Open Quantum Materials Database"}, "values": {"sites": {"Sn1": {"isomer_shift_mm_per_s": 2.07, "quadrupole_splitting_mm_per_s": -0.2, "Vzz_1e21_V_per_m2": 2.38, "asymmetry": 0.02, "Vzz_axis": "at 37° to its shortest bond (to Mg)"}, "Sn2": {"isomer_shift_mm_per_s": 2.08, "quadrupole_splitting_mm_per_s": -0.33, "Vzz_1e21_V_per_m2": 3.49, "asymmetry": 0.93, "Vzz_axis": "at 43° to its shortest bond (to Mg)"}}, "mean_isomer_shift_mm_per_s": 2.07}, "ground_state": {"method": "r²SCAN", "program": "dft", "energy_above_hull_meV_per_atom": 2, "magnetic_order": "none"}, "notes_on_the_results": {"notes": ["By Löwdin's projections, Sn1's valence shell holds 1.75 s and 4.10 p electrons, of which the p orbital along the axis of Vzz holds 1.31 electrons, and the two across it 1.39 each on average; Sn2's valence shell holds 1.75 s and 4.09 p electrons, of which the p orbital along the axis of Vzz holds 1.32 electrons, and the two across it 1.38 each on average. These counts move charge from anions to cations, so they compare only between sites with like neighbours, and to about 0.03 electron. In our tests an imbalance of under 0.2 electron followed the gradient poorly. In a few test crystals an s electron was worth about +3.6 mm/s of shift, and a p electron −0.4.", "The remaining notes are on the crystal's structure and ground state.", "In r²SCAN, a gap as narrow as this crystal's is often half the real one, or less."]}, "run_times": {"this_property": ["r²SCAN single point with electric field gradients (8 atoms, 120 k-points): 33 s on 4 vCPUs (Intel Xeon).", "r²SCAN single point (8 atoms, 120 k-points): 37 s on 4 vCPUs (Intel Xeon).", "Together these used 4.7 vCPU-minutes."]}}